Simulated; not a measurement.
{"formula": "CsHoCdTe3", "space_group": "Cmcm", "property": "point defect", "of": {"defect": "Te vacancy", "site": ["Te", "8f", 0, 0.3758, 0.5442]}, "method": {"name": "r²SCAN+rVV10 supercell at one k-point, searched from several starting structures in PBEsol, corrected for its size, and set against HSE06's band edges", "program": "VASP 6.6.1, with our DFT code for the band edges and the permittivity, and pydefect 0.10.1 for the correction", "known_error": "Seven anion vacancies' levels were 0.6 eV from measured ones on average; formation energies were 0.5 eV off for Schottky and Frenkel pairs, nearly all in halides, and a like calculation of neutral oxygen vacancies was 0.8 eV off."}, "notes": ["Charges from +2 to 0 were calculated, in a supercell of 48 atoms whose images lie 10.7 Å apart. There, at one mean-value k-point, away from Γ, VASP relaxed seven defect structures with PBEsol, and then, with r²SCAN+rVV10, the best at each charge that the defect held. A relaxation stops, often at its first step in the second functional, once it is predicted to gain under 4 meV more in the first or 8 meV in the second, and that gain is counted. One that runs out of steps may have up to 50 meV left. The size correction (after Kumagai and Oba) uses a static permittivity of 7.3 to 14.3 by axis. Of two sites it is on the one that is lowest at a charge of +2, by 0.47 eV in PBEsol. Its other charges were started only there, and on another site its levels may differ.", "The remaining notes are on the crystal's structure and ground state.", "Ho is calculated as trivalent, with its 4f electrons held in the core, so their moment and levels are left out. Its PAW file is pslibrary's, regenerated with an added f projector that was set by agreement with VASP.", "The gap in r²SCAN+rVV10 is typically 20 to 30% too narrow, by our tests.", "With spin–orbit coupling a gap in r²SCAN+rVV10 is usually too narrow, so it needn't be nearer the real one than the gap without.", "The ground state's values with spin–orbit coupling are our DFT code's without it, plus the changes that VASP finds in r²SCAN, since our DFT code can't add it with our PAW files that hold 4f electrons in the core."], "caution": "Some of these results are doubtful; see the notes after them.", "values": {"host_band_gap_eV": 2.19, "stable_charges": [2, 1, 0], "further_charges_may_be_stable": true, "transition_levels": [{"charges": "+2/+1", "above_valence_band_eV": 0.52, "below_conduction_band_eV": 1.67}, {"charges": "+1/0", "above_valence_band_eV": 0.54, "below_conduction_band_eV": 1.65}], "formation_energy_with_fermi_level_at_valence_band_top_eV": {"+2": 0.35, "+1": 0.87, "0": 1.42}, "formation_energy_with_fermi_level_in_mid_gap_eV": 1.42, "growth_for_these_energies": {"favours_the_defect": "most", "chemical_potentials_from_elements_at_0_K_eV": {"Te": -1.16}, "in_equilibrium_with": ["elemental Cd", "solid CsHoTe₂ (structure by analogy)"]}, "opposite_growth": {"chemical_potentials_from_elements_at_0_K_eV": {"Te": 0.0}, "in_equilibrium_with": ["elemental Te"], "adds_to_formation_energy_eV": 1.16}, "unpaired_electrons": {"+2": 0, "+1": 1, "0": 0}, "capture_of_a_carrier": {"charge_before": 1, "captures": "electron", "zero_phonon_line_eV": 1.65, "relaxation_energy_eV": 0.63, "mean_phonon_energy_meV": 12, "huang_rhys_factor": 53.1, "classical_barrier_to_nonradiative_capture_eV": 0.42, "emission_peak_if_radiative_eV": 1.02, "emission_width_at_300_K_eV": 0.43}}, "structure": {"cell": {"a": 4.476, "b": 16.729, "c": 11.731}, "sites": [["Cs", "4c", 0, 0.2512, 0.25], ["Ho", "4a", 0, 0, 0], ["Cd", "4c", 0, 0.5414, 0.25], ["Te", "4c", 0, 0.936, 0.25], ["Te", "8f", 0, 0.3758, 0.5442]], "relaxed_in": "r²SCAN+rVV10", "starting_structure": "a measured one from the Crystallography Open Database"}, "ground_state": {"method": "r²SCAN+rVV10", "program": "our DFT code", "energy_above_hull_meV_per_atom": 0, "magnetic_order_without_4f_moments": "none"}, "notes_on_the_results": {"notes": ["Aligned by the mean electrostatic potential, HSE06's valence-band top lies 0.21 eV below r²SCAN+rVV10's, and its conduction-band bottom 0.15 eV above r²SCAN+rVV10's, whose gap is 1.83 eV with the supercell's settings. These values leave out spin–orbit coupling, which narrows the ground state's gap by 0.25 eV. The 4f electrons of Ho are held in the core, so any band edge, level or trapping that they would bring is left out. Unless it is said below, a deep level stays put while those edges move, so its depth changes by that edge's shift.", "At a charge of +2, its nearest Cd (at first 2.78 Å away) moves about 0.8 Å outwards, and its 2 nearest Ho (at first 3.10 Å away) move about 0.45 Å outwards. At a charge of +1, with one unpaired electron and 33% of the atoms' spin on one Cd, its nearest Cd (at first 2.78 Å away) moves about 0.35 Å inwards, and its 2 nearest Ho (at first 3.10 Å away) move about 0.3 Å outwards. At a charge of 0, its nearest Cd (at first 2.78 Å away) moves about 0.85 Å inwards, and its 2 nearest Ho (at first 3.10 Å away) move about 0.15 Å outwards.", "At a charge of +1 the defect can capture an electron from the conduction-band bottom, which frees 1.65 eV. The atoms then move, by 7.1 amu^½ Å in mass-weighted distance, and give 0.63 eV to phonons, so the emission peaks at 1.02 eV. Of that relaxation, 0.12 eV is the correction for the cell's size, mostly for the ions' polarisation beyond it. The motion and its forces are only those within the cell. By the forces that set off that motion, the phonons' mean energy is 12 meV, and so the Huang–Rhys factor is 53. That makes the band 0.20 eV wide at half its height in the cold, and 0.43 eV at 300 K. The two states' parabolas cross 0.42 eV up, which is the classical barrier to capture without light. Any error in HSE06's gap passes into these energies. Stiff modes rule the phonons' mean energy, so the Huang–Rhys factor is a lower bound. In our tests in GaN, this method's emission peaks were 0.15 to 0.9 eV too low.", "No run was made at a negative charge, since the search stops where PBEsol shows no level of the defect's own for more electrons, so such a state isn't ruled out.", "A separate search, for the crystal's doping limits, found this defect lower, with a formation energy at the valence-band top of 3.23 eV at a charge of −1 and 5.37 eV at −2, though perhaps on another site. So a stable charge or a level may be missing or wrong here.", "The charge +1 is stable by only 0.01 eV, which is within this method's error, so it may not be stable at all.", "The remaining notes are on the crystal's structure and ground state.", "The ground state's band edges weren't searched for again with spin–orbit coupling, so its gap with that may be too wide."]}, "run_times": {"this_property": ["Our DFT code, r²SCAN single point, 2 runs (12 atoms): 14 s (24 k-points) and 29 s (120 k-points) on 4 vCPUs (Intel Xeon).", "Our DFT code, r²SCAN single point with band energies (12 atoms, 24 k-points, bands at 48 k-points): 6 s on 16 vCPUs (AMD EPYC).", "Our DFT code, r²SCAN single point with band energies, 2 runs (12 atoms): 20 s (24 k-points, bands at 8 k-points) and 31 s (81 k-points, bands at 4 k-points) on 4 vCPUs (Intel Xeon).", "Our DFT code, HSE06 single point with band energies (12 atoms, 24 k-points, bands at 1 k-point): 2.5 min on 16 vCPUs (AMD EPYC).", "Our DFT code, r²SCAN DFPT Γ-point phonons, permittivity and Born charges with their ground state (12 atoms, 48 k-points, 256-point k-mesh for the field's response in a reduced basis): 9.7 min on 16 vCPUs (AMD EPYC).", "pydefect, finite-size charge corrections, 8 runs: 2 to 3 s each on 4 vCPUs, summing to 21 s.", "Its runs, timed or not, include those on the perfect crystal, and any on an element, but not those behind its hull of competing phases."]}}